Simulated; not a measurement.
{"formula": "Sr6ScGa(BO3)6", "space_group": "R-3", "property": "lattice thermal conductivity", "of": {"temperature_K": 600}, "method": {"name": "the phonons' Boltzmann equation with three-phonon, four-phonon and isotope scattering, and wave-like tunnelling between branches, on forces from r²SCAN", "program": "The DFT code, phono3py 4.13 and FourPhonon 1.3, with our own scripts for the force constants", "known_error": "In our test of r²SCAN near 300 K on 7 crystals with such strongly damped phonons, it was typically a factor of 1.4 from the measured value, and mostly too low."}, "notes": ["The crystal is taken as perfectly ordered, and any mixing of its elements on one kind of site, as in a solid solution, would usually lower the conductivity, and greatly if their masses differ widely.", "The conductivity is a mean over directions, for the perfect lattice as it is at 0 K, whether or not that survives to this temperature.", "The force constants were fitted to the forces in 48 randomly displaced supercells, with Born charges found by perturbation theory with r²SCAN.", "The strongest bonds set the cubic forces' share, which says little of a loosely held atom.", "The carriers' medians are weighted by the heat that each mode carries, and that of the free path needn't be the product of the other two. These medians follow whichever modes still carry the heat, so more scattering can raise them.", "Branches are counted from the lowest at each wavevector.", "The phonons' mesh has 135 wavevectors, and a listed mode's share of the heat is that of all its equivalent wavevectors together. The modes nearest Γ also stand for the longer waves that the mesh misses, so their shares, and those of the lowest frequencies, depend on the mesh.", "Tunnelling between branches is in the conductivity, and is left out of the shares of the heat and of the medians.", "The grains' walls are taken to scatter every phonon. The values by axis within one grain have the bulk crystal's tunnelling.", "An element's sites are numbered in the order in which the structure lists them.", "Wavevectors q are in the reciprocal axes of the conventional cell.", "The remaining notes are on the crystal's structure and ground state.", "The gap in r²SCAN is typically 20 to 30% too narrow, by our tests."], "caution": "Some of these results are doubtful; see the notes after them.", "values": {"conductivity_W_per_m_K": 1.6, "conductivity_by_axis_W_per_m_K": {"a": 1.4, "b": 1.4, "c": 1.9}, "isotopically_pure_conductivity_W_per_m_K": 1.6, "conductivity_in_100_nm_grains_W_per_m_K": 1.4, "conductivity_by_axis_within_one_100_nm_grain_W_per_m_K": {"a": 1.3, "b": 1.3, "c": 1.7}, "frequency_below_which_heat_is_carried_in_100_nm_grains_cm-1": {"50%": 60, "90%": 209}, "percent_of_heat_by_the_lowest_three_branches_in_100_nm_grains": 79, "lattice_thermal_diffusivity_mm2_per_s": 0.53, "isochoric_heat_capacity_MJ_per_m3_K": 3.01, "heat_carriers": {"median_free_path_nm": 12, "median_speed_km_per_s": 3.3, "median_lifetime_ps": 3.6, "percent_of_heat_capacity_that_carries_half_the_heat": 0.43}, "frequency_below_which_heat_is_carried_cm-1": {"50%": 59, "90%": 171}, "percent_of_heat_by_frequency_cm-1": {"0 to 50": 36, "50 to 100": 47, "100 to 150": 5, "150 to 200": 3, "200 to 250": 2, "250 to 300": 2, "300 to 350": 2, "over 350": 3}, "percent_of_heat_by_branch": {"1": 29, "2": 29, "3": 24, "4": 1, "5": 0, "6": 0, "7 to 96": 17}, "modes_that_carry_the_most_heat": [{"branch": 3, "at": "q = (1/3, 0, 0)", "equivalent_wavevectors": 6, "frequency_cm-1": 61, "speed_km_per_s": 5.3, "lifetime_ps": 3.7, "percent_of_heat": 9.7}, {"branch": 3, "at": "q = (0, 0, 1/5)", "equivalent_wavevectors": 2, "frequency_cm-1": 52, "speed_km_per_s": 6.6, "lifetime_ps": 6.7, "percent_of_heat": 6.1}, {"branch": 2, "at": "q = (0, 1/3, 1/5)", "equivalent_wavevectors": 6, "frequency_cm-1": 46, "speed_km_per_s": 3.3, "lifetime_ps": 7.2, "percent_of_heat": 5.8}, {"branch": 2, "at": "q = (1/3, 0, 0)", "equivalent_wavevectors": 6, "frequency_cm-1": 40, "speed_km_per_s": 3.6, "lifetime_ps": 4.7, "percent_of_heat": 5.8}, {"branch": 1, "at": "q = (1/3, 0, 0)", "equivalent_wavevectors": 6, "frequency_cm-1": 32, "speed_km_per_s": 3.0, "lifetime_ps": 6.6, "percent_of_heat": 5.6}, {"branch": 1, "at": "q = (0, 1/3, 1/5)", "equivalent_wavevectors": 6, "frequency_cm-1": 42, "speed_km_per_s": 3.3, "lifetime_ps": 6.0, "percent_of_heat": 4.9}, {"branch": 2, "at": "q = (1/3, 0, 1/5)", "equivalent_wavevectors": 6, "frequency_cm-1": 46, "speed_km_per_s": 3.3, "lifetime_ps": 5.6, "percent_of_heat": 4.5}, {"branch": 3, "at": "q = (1/3, 0, 1/5)", "equivalent_wavevectors": 6, "frequency_cm-1": 76, "speed_km_per_s": 5.0, "lifetime_ps": 1.9, "percent_of_heat": 3.6}], "heat_capacity_weighted_anharmonic_linewidth_percent_of_frequency": 4.7, "cubic_forces_at_classical_thermal_displacements_percent_of_harmonic": 19, "four_phonon_percent_of_heat_carrying_phonons_scattering": 12, "tunnelling_percent_of_conductivity": 35}, "structure": {"cell": {"a": 12.069, "c": 9.051}, "sites": [["Sr", "18f", 0.0404, 0.4721, 0.3053], ["Sc", "3a", 0, 0, 0], ["Ga", "3b", 0, 0, 0.5], ["B", "18f", 0.0559, 0.1883, 0.2367], ["O", "18f", 0.0091, 0.264, 0.188], ["O", "18f", 0.0292, 0.8766, 0.1428], ["O", "18f", 0.0463, 0.157, 0.3853]], "relaxed_in": "r²SCAN", "starting_structure": "a calculated one from the Materials Cloud three-dimensional crystals database, as copied in the data set Massive Atomic Diversity"}, "ground_state": {"method": "r²SCAN", "program": "dft", "energy_above_hull_meV_per_atom": 0, "magnetic_order": "none"}, "notes_on_the_results": {"notes": ["The conductivity would be 10% higher without four-phonon scattering, and unchanged in the relaxation-time approximation.", "Our own correction for the longest sound waves, which phono3py's mesh samples poorly, gives 14% of the conductivity.", "Tunnelling isn't calculated again for the mean values without four-phonon scattering, with one isotope of each element and in grains, but is held at 0.56 W/(m K).", "By the fitted force constants, the lowest optical mode at Γ is 104 cm⁻¹, moving the atoms mostly perpendicular to c, with 95% of its kinetic energy on Sr; and the lowest mode of the waves that double the cell, at q = (1/2, 0, 1/2), is 68 cm⁻¹, with 67% of its kinetic energy on Sr, 19% on O (11% on O3) and 10% on Ga.", "At 600 K its phonons are strongly damped. Heat then also shifts their frequencies, which is left out, and can change the value by a third or more.", "A separate calculation of its harmonic spectrum, by frozen waves, found no imaginary mode at its own wavevectors."]}, "run_times": {"this_property": ["Drawing of randomly displaced supercells: 3 s on 4 vCPUs (Intel Xeon).", "r²SCAN single point, 50 runs: from 11 s (128 atoms, 2 k-points) to 77 s (160 atoms, 2×2×2 k-mesh) on 16 vCPUs (AMD EPYC), summing to 18 min.", "r²SCAN single point, 2 runs (96 atoms, 2 k-points): 26 s each on 4 vCPUs (AMD EPYC).", "r²SCAN DFPT permittivity and Born charges with their ground state (32 atoms, 3×3×3 k-mesh, further k-points of its own for the field's response): 15 s on 16 vCPUs (AMD EPYC).", "phono3py and FourPhonon, phonon Boltzmann transport with three-phonon scattering and randomly sampled four-phonon processes, after a fit of force constants to given forces (32 atoms, 135 three-phonon q-points): 6.7 min on 16 vCPUs (AMD EPYC).", "Together these used 6.6 vCPU-hours."]}}